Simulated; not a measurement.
{"formula": "Sc3RuPd2Ga3", "space_group": "P-62m", "property": "orbital make-up of the electronic states", "method": {"name": "r²SCAN, with Löwdin's projections of the states", "program": "our DFT code", "known_error": "In our tests on 61 crystals, our DFT code and VASP agreed within 0.05 eV on a centre and 1 point on a share nine times in ten, but another choice of orbitals often changes a share by 10 to 60% of itself, and typically moves a centre by 0.1 eV, or by 0.3 for an early metal's d and 0.7 for a metal's p."}, "notes": ["Our DFT code projects the states on free atoms' orbitals, made orthogonal by Löwdin's method, and our own script averages over energy, so counts and shares are approximate.", "A shell's centre is the mean energy of the middle 80% of its filled states, over all its element's atoms, and its marks are the means around their 10% and 90% points. Its count includes its share of the bonds, so a formally empty shell has one too.", "Energies are from the Fermi level, and states are counted down to −12 eV, or −17 for Sc 3d, Ga 4s and Ga 4p. A shell may have gaps between its marks, so its centre is a mean and needn't be a level. Weight in a distant band can pull a mark far out, and the centre too.", "Densities of states are of both spins, and are converged to about 5%, except beside narrow peaks and in dips. Those at the Fermi level are averaged over about 0.1 eV, so beside a steep edge they take in its tail.", "The rest of the states lies in shells that aren't named, such as most elements' outer s, or in no orbital, as between the atoms. Most metals' empty p shells aren't projected on, so their neighbours' counts and shares take in part of that weight.", "The d shell of Sc is wide enough to take in part of the neighbours' states, so its weight in the filled states and at the Fermi level can be too high."], "values": {"filled_shells": {"Sc 3d": {"electrons_per_atom": 1.8, "centre_eV": -2.19, "lower_mark_eV": -5.4, "upper_mark_eV": -0.3}, "Ru 4d": {"electrons_per_atom": 7.5, "centre_eV": -2.17, "lower_mark_eV": -4.3, "upper_mark_eV": -0.8}, "Pd 4d": {"electrons_per_atom": 9.2, "centre_eV": -3.7, "lower_mark_eV": -4.5, "upper_mark_eV": -2.6}, "Ga 4s": {"electrons_per_atom": 1.2, "centre_eV": -6.65, "lower_mark_eV": -8.3, "upper_mark_eV": -2.3}, "Ga 4p": {"electrons_per_atom": 2.4, "centre_eV": -2.69, "lower_mark_eV": -5.6, "upper_mark_eV": -0.4}}, "states_at_the_fermi_level_per_eV_per_atom": 0.61, "mean_states_per_eV_per_atom_in_ranges_from_the_fermi_level": {"−1.5 to 0 eV": 0.59, "−0.3 to 0 eV": 0.56, "0 to 0.3 eV": 0.63, "0 to 1.5 eV": 0.56}, "shares_at_the_fermi_level_percent": {"Sc 3d": 40, "Ga 4p": 34, "Ru 4d": 12, "Pd 4d": 5, "Ga 4s": 1, "the rest": 8}, "states_at_the_fermi_level_per_eV_per_atom_of_its_element": {"Sc 3d": 0.73, "Ru 4d": 0.67, "Pd 4d": 0.13, "Ga 4s": 0.021, "Ga 4p": 0.61}}, "structure": {"cell": {"a": 7.348, "c": 3.241}, "sites": [["Sc", "3f", 0.3832, 0, 0], ["Ru", "1a", 0, 0, 0], ["Pd", "2d", "1/3", "2/3", 0.5], ["Ga", "3g", 0.722, 0, 0.5]], "relaxed_in": "r²SCAN", "starting_structure": "a calculated one from the Open Quantum Materials Database"}, "ground_state": {"method": "r²SCAN", "program": "our DFT code", "energy_above_hull_meV_per_atom": 2, "magnetic_order": "none"}, "notes_on_the_results": {"notes": ["Within 1.5 eV of the Fermi level the density of states, per eV and atom and averaged over about 0.1 eV, is highest (0.92) at the lower end of that range. Within 1.5 eV of the Fermi level it is lowest (0.28) at +0.75 eV."]}, "run_times": {"this_property": ["Our DFT code, r²SCAN single point with density of states (9 atoms, 396 k-points, 2,420-point k-mesh for the density of states): 28 s on 16 vCPUs (AMD EPYC)."]}}